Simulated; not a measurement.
{"formula": "C6H4BrHgNO2", "space_group": "C2/c", "property": "one free layer's structure and bands, and the energy to peel it off the crystal", "method": {"name": "r²SCAN+rVV10, with HSE06 for the gap that is marked so", "program": "dft", "known_error": "In our tests its exfoliation energies lay within the wide scatter of measurements for three crystals and 35% under the one measurement for a fourth, the gaps of 11 monolayers were on average a fifth narrower than tunnelling spectra give on a substrate (which itself narrows them), and the ionisation energies of three dichalcogenides were within 0.15 eV of the usual values on a substrate, so that with the narrow gaps their affinities came out 0.4 to 0.6 eV too large, while wide-gap BN's ionisation energy was 1.5 eV too small. Those tests were all without HSE06."}, "notes": ["The layer's other figures leave out spin–orbit coupling.", "The shortest contact between the crystal's layers is H–Br.", "The layer was relaxed with about 14 Å of vacuum between its images, keeping its symmetry, and wasn't tested for distortions or unstable vibrations. Its cell is converged to about 0.3% by its stress, with any steps made between relaxations in fixed cells.", "The space group and the ground state are the bulk crystal's, as are the sizes of the errors in the later notes, though their warnings about the method hold for the layer too.", "The remaining notes are on the crystal's structure and ground state.", "The gap in r²SCAN+rVV10 is typically 20 to 30% too narrow, by our tests."], "caution": "Some of these results are doubtful; see the notes after them.", "structure": {"free_layer": {"layer_group_in_its_standard_setting": "c211", "cell": {"a": 7.124, "b": 7.953, "gamma": 116.61}, "columns": ["element", "x", "y", "height_Å"], "atoms": [["N", 0.8273, 0.2403, -2.333], ["N", 0.587, 0.7597, 2.333], ["H", 0.8733, 0.085, -5.367], ["H", 0.5394, 0.8103, -4.596], ["H", 0.0477, 0.3592, -3.814], ["H", 0.5955, 0.1052, -0.92], ["H", 0.4903, 0.8948, 0.92], ["H", 0.6885, 0.6408, 3.814], ["H", 0.7291, 0.1897, 4.596], ["H", 0.7883, 0.915, 5.367], ["Hg", 0.9966, 0.4985, -0.988], ["Hg", 0.4981, 0.5015, 0.988], ["C", 0.8061, 0.084, -4.395], ["C", 0.6228, 0.9329, -3.974], ["C", 0.9048, 0.2362, -3.546], ["C", 0.5445, 0.9372, -2.708], ["C", 0.3504, 0.7739, -2.207], ["C", 0.6518, 0.0946, -1.91], ["C", 0.5572, 0.9054, 1.91], ["C", 0.5765, 0.2261, 2.207], ["C", 0.6073, 0.0628, 2.708], ["C", 0.6686, 0.7638, 3.546], ["C", 0.69, 0.0671, 3.974], ["C", 0.7221, 0.916, 4.395], ["O", 0.2409, 0.6485, -3.013], ["O", 0.309, 0.7732, -0.968], ["O", 0.5358, 0.2268, 0.968], ["O", 0.5924, 0.3515, 3.013], ["Br", 0.7383, 0.6582, -1.131], ["Br", 0.08, 0.3418, 1.131]], "relaxed_in": "r²SCAN+rVV10"}, "bulk_crystal": {"cell": {"a": 14.211, "b": 7.088, "c": 14.969, "beta": 103.6}, "sites": [["N", "8f", 0.0866, 0.2293, 0.0769], ["H", "8f", 0.029, 0.1802, 0.6442], ["H", "8f", 0.0339, 0.3432, 0.183], ["H", "8f", 0.1307, 0.123, 0.9653], ["H", "8f", 0.1631, 0.3252, 0.5822], ["Hg", "8f", 0.2356, 0.177, 0.1681], ["C", "8f", 0.0185, 0.2166, 0.5722], ["C", "8f", 0.0164, 0.3057, 0.1106], ["C", "8f", 0.0704, 0.1852, 0.9875], ["C", "8f", 0.0747, 0.342, 0.4453], ["C", "8f", 0.0924, 0.2958, 0.5382], ["C", "8f", 0.1487, 0.4449, 0.4076], ["O", "8f", 0.1289, 0.4807, 0.322], ["O", "8f", 0.2244, 0.4992, 0.4628], ["Br", "8f", 0.1635, 0.0066, 0.7969]], "relaxed_in": "r²SCAN+rVV10", "starting_structure": "a measured one from the Crystallography Open Database"}}, "values": {"exfoliation_energy_meV_per_Å2": 24.3, "exfoliation_energy_meV_per_atom": 41, "layer_band_gap_eV": 3.18, "layer_gap_is_direct": true, "layer_valence_top_at": "Γ", "layer_conduction_bottom_at": "Γ", "layer_band_gap_hse06_eV": 4.23, "layer_band_gap_with_spin_orbit_eV": 3.15, "layer_ionisation_energy_eV": 5.64, "layer_electron_affinity_eV": 2.47, "layer_magnetic_order": "none", "layer_thickness_between_outermost_nuclei_Å": 10.73, "layer_strain_when_freed_percent": {"least": 0.1, "greatest": 0.5}, "layer_spacing_in_the_crystal_Å": 7.27, "shortest_contact_between_layers_Å": 2.79}, "ground_state": {"method": "r²SCAN+rVV10", "program": "dft", "energy_above_hull_meV_per_atom": 246, "magnetic_order": "none"}, "notes_on_the_results": {"notes": ["The layer changes its shape when it's freed, with atoms moving by up to 0.7 Å.", "Where the edges lie is less sure than the gap, since other valleys may come close.", "In HSE06, by the DFT code, at the same positions and without spin–orbit coupling, the layer's gap is 4.23 eV, direct or nearly so. The crystal's gap in HSE06 is 4.07 eV.", "In the DFT code's r²SCAN+rVV10, the layer's gap is 3.15 eV with spin–orbit coupling and 3.18 eV without."]}, "run_times": {"this_property": ["r²SCAN+rVV10 single point, 6 runs: from 12 s (30 atoms, 9 k-points, cell with vacuum) to 27 s (60 atoms, 32 k-points) on 16 vCPUs (AMD EPYC), summing to 1.8 min.", "r²SCAN+rVV10 relaxation in a fixed cell, 5 runs (30 atoms, 16 k-points, cell with vacuum): from 33 s (9 steps) to 79 s (16 steps) on 16 vCPUs (AMD EPYC), summing to 3.6 min.", "r²SCAN+rVV10 single point with band energies, 4 runs (30 atoms, cell with vacuum): from 23 s (16 k-points, bands at 12 k-points) to 36 s (12 k-points, bands at 33 k-points) on 16 vCPUs (AMD EPYC), summing to 2.0 min.", "HSE06 single point (30 atoms, 9 k-points, cell with vacuum): 23 s on 32 vCPUs (AMD EPYC).", "HSE06 single point with band energies (60 atoms, 15 k-points, bands at 1 k-point): 31 s on 32 vCPUs (AMD EPYC).", "r²SCAN+rVV10+SOC single point with band energies (30 atoms, 9 k-points, bands at 8 k-points, cell with vacuum): 40 s on 16 vCPUs (AMD EPYC).", "Together these used 2.6 vCPU-hours."]}}